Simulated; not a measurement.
{"material": "amorphous SiO₂/largely crystalline HfO₂ with an oxide layer of 50% Sm and 50% Sr", "family": "dipole layers between amorphous silica and largely crystalline hafnia", "design": {"dopant": "Sm", "codopant": "Sr", "share": 50}, "added_cations_1e14_per_cm2": {"Sm": 3.63, "Sr": 3.63}, "method": "Learned potentials made this structure. NEP89 quenched the two films, and PET-MAD relaxed them, and then, with every mass set to 25 u, melted the middle of the stack at 5000 K, held it at 3200 K for 4.5 ps, cooled it to 1400 K in 9 ps and then to 100 K, and relaxed it. r²SCAN in our DFT code at 500 eV (PAW, Γ point, dipole correction) then relaxed it for up to 12 steps, towards 0.12 eV/Å. Atoms tagged 0 stayed where the potentials put them, and those tagged 2 moved as one body. The undoped stacks' and crystalline oxides' values were calculated beforehand in our DFT code, with the same PAW files. A threshold shift is the vacuum step of a blank, which is the same stack with a layer of HfO₂, less this stack's. The learned potential is poor for open 4f shells, so it melted Y in place of Sm, and only the DFT relaxation tells the two apart. There Sm is trivalent, with its 4f electrons held in the core, so their levels are left out of the gap.", "check_against_measurements": "This method missed its check: for six elements, differences between mean shifts were 0.32 V off, where 0.25 was allowed and predicting no change gives 0.44. That supports a large change's direction, and not its size. The other quantities are unchecked. No measured shift was compared for Sm. Measured with Sr alone, in other stacks: the most negative of five caps of unknown dose (Kirsch et al., Applied Physics Letters, 2008), whose shifts were 0.25 to 0.6 V in size (Sivasubramani et al., VLSI Symposium 2007).", "limits": "There is no silicon channel, gate metal or fixed charge, and the layer was put at the interface by hand. The potentials have no explicit long-range electrostatics. PET-MAD's energies favour large dipoles more than r²SCAN's do, so it probably exaggerates differences between layers. The slab's free faces can set its gap. The melt's height is fixed by an assumed volume for each oxide, which the added thickness mostly repeats.", "note": "This is one small glass. Its step scatters from glass to glass by 0.6 to 1.2 V, depending on the layer, so only the mean of many is a prediction. A state's shares are as our DFT code divides it among the atoms, and another division would give other shares.", "caution": "Some of these results are doubtful; see the notes after them.", "zero_of_the_shifts": "The blank only adds HfO₂ to HfO₂, which should shift nothing, yet its vacuum step lies 0.26 ± 0.05 V from that of the stack with no layer, for an unknown cause. So the zero of these shifts is unsure by about that much, and those from the blank were mostly more negative than the measured ones.", "threshold_shift_of_all_cells_V": {"mean": -0.923, "standard_error": 0.067, "cells": 128, "mean_from_the_stack_with_no_layer": -0.659}, "r2SCAN": {"vacuum_step_hafnia_less_silica_eV": 1.305, "slab_gap_eV": 2.899, "highest_filled_state_shares": {"O": 0.95, "Si": 0.0, "Hf": 0.04, "Sm": 0.0, "Sr": 0.0}, "lowest_empty_state_shares": {"O": 0.68, "Si": 0.2, "Hf": 0.0, "Sm": 0.01, "Sr": 0.12}, "threshold_shift_V": -2.688, "largest_force_left_eV_per_angstrom": 0.777, "dopants": {"Sm": {"effective_coordination_number": 5.54, "oxygen_bond_angstrom": 2.297, "share_of_its_oxygens_on_Si": 0.38, "share_of_its_oxygens_on_Hf": 0.71}, "Sr": {"effective_coordination_number": 4.98, "oxygen_bond_angstrom": 2.517, "share_of_its_oxygens_on_Si": 0.47, "share_of_its_oxygens_on_Hf": 0.53}}, "Si_O_Si_bridges": 44, "oxygens_on_one_Si": 9, "O_O_bonds": 0}, "structure_from_the_learned_potentials": {"cell_angstrom": [10.5, 10.5, 29.0], "elements": "O O O O O O O O Si O Si O O O Si O Si O O Si O Si O O Si Si Si O O O Si O O O Si O Si O O O Si O O O O O O O O Si Si Si Si O Si O O O O Si O O Si O Si O Si O O O Si Si Hf O O Hf Hf O O O O Hf O O O O O Hf O Hf O O O O Hf O O Hf O Hf O Hf O O O O O O Hf O O O O Hf Hf Hf O Hf O O Hf O O O Hf O Hf O O O Hf Hf O O Hf O Hf O O O Hf O Hf O Sm O O O O O Sr Sr Sm O Sr Sm O Sm O O Sr O", "tags": "001010101101101100101000000111100101010101101000101000101111001110101011212122221212212111121121211212122211222212112122112122122122112111121211111111111111111111", "positions_angstrom": [[5.346, 7.885, 5.365], [6.791, 5.822, 5.766], [6.474, 10.128, 10.022], [0.037, 2.566, 6.581], [8.014, 8.774, 11.666], [3.437, 4.273, 8.0], [9.18, 5.829, 12.153], [1.665, 0.792, 5.613], [3.922, 9.48, 11.1], [7.176, 2.085, 9.85], [1.586, 2.216, 6.375], [7.274, 4.628, 9.859], [9.91, 10.27, 12.721], [2.336, 8.826, 7.111], [7.598, 0.628, 9.414], [1.669, 3.307, 9.794], [7.77, 0.373, 6.214], [4.191, 5.452, 5.741], [7.95, 7.499, 16.147], [1.474, 7.513, 7.588], [5.631, 3.385, 11.493], [8.383, 5.905, 6.035], [7.542, 0.557, 7.809], [5.347, 9.317, 7.561], [9.937, 8.491, 5.825], [5.214, 8.133, 8.676], [2.143, 9.734, 5.75], [0.561, 4.107, 11.926], [5.24, 8.809, 11.88], [4.05, 8.735, 9.611], [9.381, 9.652, 11.332], [5.153, 6.782, 7.761], [8.458, 3.424, 7.9], [3.069, 3.108, 12.046], [2.932, 2.97, 8.815], [3.981, 0.583, 11.252], [5.375, 6.476, 6.164], [10.268, 2.074, 14.082], [8.534, 5.994, 7.66], [2.49, 8.781, 11.493], [9.028, 3.075, 6.402], [8.208, 3.157, 12.061], [9.866, 5.085, 9.662], [8.937, 9.77, 5.914], [1.157, 6.448, 11.328], [9.098, 7.178, 5.288], [3.725, 9.862, 5.309], [1.899, 6.135, 6.808], [10.494, 8.7, 10.656], [8.52, 4.809, 8.77], [6.582, 8.805, 10.949], [2.922, 4.879, 6.569], [5.168, 9.394, 5.933], [10.449, 7.977, 7.279], [0.535, 0.886, 13.245], [0.84, 8.941, 5.046], [6.337, 7.624, 9.79], [0.989, 1.536, 11.79], [8.989, 0.192, 10.132], [1.591, 2.963, 11.386], [6.382, 10.398, 5.5], [2.355, 1.893, 7.761], [1.382, 7.9, 10.67], [4.184, 2.659, 9.726], [7.158, 3.271, 10.923], [8.192, 1.866, 5.706], [4.422, 2.148, 11.828], [2.261, 3.598, 5.777], [1.773, 7.412, 9.156], [8.988, 4.465, 5.55], [10.356, 5.45, 11.193], [9.394, 6.703, 16.26], [3.833, 2.354, 23.529], [9.318, 2.274, 18.115], [2.544, 4.107, 23.899], [9.423, 2.155, 16.012], [1.168, 4.106, 22.429], [0.046, 9.356, 22.132], [7.825, 5.849, 21.938], [7.82, 9.351, 21.938], [4.072, 9.304, 18.084], [3.83, 9.354, 23.53], [6.722, 5.668, 18.152], [5.299, 5.855, 22.131], [4.984, 7.604, 23.95], [6.657, 4.085, 20.238], [2.572, 9.354, 21.946], [5.286, 4.054, 18.42], [3.911, 7.582, 20.074], [0.232, 4.094, 18.391], [6.583, 2.294, 18.244], [7.79, 7.603, 23.89], [6.658, 0.579, 20.262], [0.031, 7.87, 16.449], [1.167, 7.607, 22.431], [6.703, 7.638, 20.238], [2.539, 0.604, 23.901], [2.873, 9.334, 19.825], [9.434, 9.355, 18.45], [3.836, 5.854, 23.527], [9.164, 0.68, 20.089], [6.419, 4.106, 22.424], [7.854, 0.816, 15.668], [10.23, 7.607, 23.954], [4.986, 4.105, 23.952], [2.542, 7.607, 23.902], [1.426, 9.358, 18.378], [3.961, 4.098, 20.065], [9.078, 9.354, 23.522], [2.575, 5.858, 21.946], [0.048, 2.357, 22.133], [5.294, 9.356, 22.134], [5.155, 3.808, 16.262], [9.08, 2.355, 23.522], [5.219, 0.6, 18.256], [0.143, 0.613, 18.697], [4.982, 0.606, 23.954], [2.804, 2.36, 19.87], [7.788, 0.607, 23.887], [10.228, 0.605, 23.951], [0.211, 7.611, 18.68], [0.346, 3.614, 16.402], [7.791, 4.108, 23.9], [10.474, 0.437, 16.569], [6.411, 0.606, 22.422], [7.822, 2.363, 21.939], [7.948, 9.415, 19.863], [0.051, 5.857, 22.138], [10.233, 4.104, 23.953], [1.414, 4.072, 20.232], [1.165, 0.606, 22.429], [9.08, 5.853, 23.525], [6.807, 9.548, 18.108], [9.178, 4.164, 19.748], [6.414, 7.606, 22.421], [9.424, 5.952, 17.766], [2.844, 5.82, 19.808], [4.116, 5.772, 18.161], [1.438, 0.594, 20.317], [2.574, 2.352, 21.947], [7.982, 5.799, 19.75], [5.296, 2.356, 22.133], [7.929, 2.344, 19.756], [4.695, 0.796, 16.329], [6.083, 2.014, 15.163], [4.013, 2.415, 18.229], [1.421, 2.294, 18.359], [1.712, 0.317, 14.137], [7.976, 3.389, 15.17], [1.363, 5.865, 18.374], [6.819, 5.403, 15.674], [2.055, 9.48, 16.02], [9.387, 4.141, 13.57], [9.413, 5.731, 15.032], [4.822, 5.087, 9.986], [8.551, 9.535, 16.494], [3.949, 0.582, 19.923], [5.384, 7.58, 18.492], [4.978, 1.818, 13.311], [1.422, 7.619, 20.306], [2.824, 2.626, 16.118], [9.184, 7.443, 19.969]]}, "structure_after_r2SCAN": {"cell_angstrom": [10.5, 10.5, 29.0], "elements": "O O O O O O O O Si O Si O O O Si O Si O O Si O Si O O Si Si Si O O O Si O O O Si O Si O O O Si O O O O O O O O Si Si Si Si O Si O O O O Si O O Si O Si O Si O O O Si Si Hf O O Hf Hf O O O O Hf O O O O O Hf O Hf O O O O Hf O O Hf O Hf O Hf O O O O O O Hf O O O O Hf Hf Hf O Hf O O Hf O O O Hf O Hf O O O Hf Hf O O Hf O Hf O O O Hf O Hf O Sm O O O O O Sr Sr Sm O Sr Sm O Sm O O Sr O", "tags": "001010101101101100101000000111100101010101101000101000101111001110101011212122221212212111121121211212122211222212112122112122122122112111121211111111111111111111", "positions_angstrom": [[5.346, 7.885, 5.365], [6.791, 5.822, 5.766], [6.332, 10.118, 9.96], [0.037, 2.566, 6.581], [7.828, 8.782, 11.694], [3.437, 4.273, 8.0], [9.111, 5.788, 12.211], [1.665, 0.792, 5.613], [3.688, 9.417, 10.946], [6.92, 2.092, 9.774], [1.586, 2.216, 6.375], [7.192, 4.666, 9.738], [9.941, 9.981, 12.618], [2.336, 8.826, 7.111], [7.467, 0.652, 9.417], [1.684, 3.278, 9.805], [7.77, 0.373, 6.214], [4.191, 5.452, 5.741], [6.704, 6.985, 16.303], [1.474, 7.513, 7.588], [5.535, 3.604, 11.436], [8.383, 5.905, 6.035], [7.542, 0.557, 7.809], [5.347, 9.317, 7.561], [9.937, 8.491, 5.825], [5.214, 8.133, 8.676], [2.143, 9.734, 5.75], [0.524, 4.032, 11.991], [5.014, 8.86, 11.815], [3.935, 8.574, 9.529], [9.237, 9.532, 11.259], [5.153, 6.782, 7.761], [8.458, 3.424, 7.9], [2.995, 2.895, 12.002], [2.932, 2.97, 8.815], [3.58, 0.496, 10.845], [5.375, 6.476, 6.164], [9.755, 1.764, 13.928], [8.534, 5.994, 7.66], [2.29, 8.7, 11.396], [9.028, 3.075, 6.402], [8.225, 3.131, 11.777], [9.831, 5.027, 9.704], [8.937, 9.77, 5.914], [1.05, 6.377, 11.342], [9.098, 7.178, 5.288], [3.725, 9.862, 5.309], [1.899, 6.135, 6.808], [10.255, 8.535, 10.475], [8.52, 4.809, 8.77], [6.409, 8.861, 10.972], [2.922, 4.879, 6.569], [5.168, 9.394, 5.933], [10.449, 7.977, 7.279], [0.29, 0.789, 13.162], [0.84, 8.941, 5.046], [6.265, 7.631, 9.836], [0.78, 1.477, 11.733], [8.83, 0.186, 10.173], [1.488, 2.871, 11.39], [6.382, 10.398, 5.5], [2.355, 1.893, 7.761], [1.18, 7.798, 10.621], [4.206, 2.598, 9.695], [7.02, 3.323, 10.828], [8.192, 1.866, 5.706], [4.293, 2.015, 11.417], [2.261, 3.598, 5.777], [1.69, 7.32, 9.146], [8.988, 4.465, 5.55], [10.27, 5.342, 11.274], [8.179, 6.232, 16.219], [2.888, 1.848, 23.249], [8.416, 1.81, 17.788], [1.599, 3.602, 23.619], [8.617, 1.69, 15.725], [0.222, 3.6, 22.15], [-0.9, 8.851, 21.853], [6.88, 5.344, 21.659], [6.874, 8.846, 21.658], [3.14, 8.852, 17.783], [2.884, 8.848, 23.25], [5.796, 5.039, 17.882], [4.353, 5.35, 21.852], [4.039, 7.099, 23.671], [5.711, 3.561, 19.971], [1.626, 8.849, 21.667], [4.368, 3.537, 18.177], [3.003, 7.061, 19.723], [-0.719, 3.625, 18.161], [5.681, 1.793, 17.94], [6.844, 7.097, 23.611], [5.714, 0.098, 19.987], [-1.136, 7.348, 16.278], [0.222, 7.102, 22.151], [5.785, 7.134, 19.914], [1.594, 0.099, 23.621], [1.959, 8.815, 19.559], [8.531, 8.904, 18.237], [2.89, 5.348, 23.247], [8.234, 0.232, 19.804], [5.473, 3.6, 22.144], [7.132, 0.374, 15.207], [9.285, 7.101, 23.675], [4.04, 3.599, 23.672], [1.596, 7.102, 23.623], [0.518, 8.861, 18.091], [3.028, 3.598, 19.793], [8.133, 8.848, 23.242], [1.63, 5.352, 21.666], [-0.898, 1.851, 21.853], [4.349, 8.851, 21.854], [4.228, 3.278, 15.945], [8.135, 1.85, 23.243], [4.319, 0.123, 18.03], [-0.768, 0.137, 18.424], [4.036, 0.1, 23.674], [1.871, 1.856, 19.599], [6.843, 0.102, 23.607], [9.283, 0.1, 23.671], [-0.724, 7.143, 18.429], [-0.6, 3.348, 16.077], [6.846, 3.602, 23.62], [9.661, -0.028, 16.29], [5.466, 0.101, 22.142], [6.877, 1.858, 21.659], [7.017, 8.942, 19.602], [-0.895, 5.352, 21.858], [9.287, 3.598, 23.673], [0.476, 3.575, 19.942], [0.22, 0.1, 22.149], [8.134, 5.348, 23.245], [5.907, 9.161, 17.85], [8.246, 3.633, 19.528], [5.469, 7.1, 22.141], [8.414, 5.374, 17.607], [1.92, 5.326, 19.516], [3.153, 5.206, 17.822], [0.502, 0.115, 20.024], [1.628, 1.847, 21.668], [7.048, 5.283, 19.49], [4.35, 1.851, 21.854], [7.003, 1.859, 19.486], [3.859, 0.242, 16.039], [5.288, 1.513, 14.837], [3.098, 1.886, 17.962], [0.5, 1.843, 18.047], [1.493, 0.443, 14.14], [7.227, 2.969, 14.883], [0.408, 5.39, 18.103], [5.771, 4.876, 15.292], [1.556, 9.306, 15.914], [9.023, 3.977, 13.667], [8.056, 5.531, 14.814], [4.8, 5.291, 10.028], [7.627, 9.057, 16.221], [3.018, 0.074, 19.674], [4.538, 7.068, 18.061], [5.147, 1.398, 12.598], [0.513, 7.136, 20.033], [1.928, 2.32, 15.908], [8.263, 6.938, 19.704]]}, "notes_on_the_results": {"known_limit": "Where our DFT code holds a lanthanide's 4f shell in the core, it uses pslibrary's PAW files with an added f projector. That projector was set by agreement with VASP, so a repeat in VASP isn't wholly independent. "}, "run_times": ["melt and quench of 2 cells with the learned potential PET-MAD, 64 runs (162 atoms): 2,085 to 5,682 s each on 4 vCPUs (AMD EPYC, Intel Xeon).", "r²SCAN relaxation in our DFT code, 128 runs (162 atoms): 158 to 825 s each on 16 vCPUs (AMD EPYC, Intel Xeon).", "HSE06 single point in our DFT code, 4 runs (162 atoms): 717 to 1,024 s each on 16 vCPUs (Intel Xeon)."]}